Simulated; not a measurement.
{"formula": "KCdB3O6", "space_group": "C2/c", "property": "relaxed structure and formation energy", "method": {"name": "r²SCAN", "program": "dft", "known_error": "On oxides and halides in our tests, it missed measured formation enthalpies by 0.07 eV per atom and volumes by 1% on average. Its competing phases and elements may have used any of our builds. Put on one zero, their energies agreed within 0.13 meV per atom in nine of ten, but about one magnetic run in fifty ended in another state."}, "notes": ["A learned potential took the relaxation's first steps, and DFT finished it. No distortion of lower symmetry was looked for, except any that an order of spins or orbitals brings, so the crystal may be unstable against one.", "The hull is built from a list of measured and predicted phases of these elements, in the same method. Most of those were relaxed by a learned potential and then loosely by DFT, which in a few left the potential's cell as it was.", "A label such as B1 counts that element's sites, in the structure's order.", "The formation energy is relative to bcc K, hcp Cd, α-rhombohedral B and O₂ molecules.", "Our list of phases has no other structure of this formula, so none was compared.", "The gap in r²SCAN is typically 20 to 30% too narrow, by our tests."], "structure": {"cell": {"a": 7.203, "b": 13.276, "c": 12.466, "beta": 106.78}, "sites": [["K", "8f", 0.0767, 0.2427, 0.1314], ["Cd", "8f", 0.0523, 0.426, 0.6226], ["B", "8f", 0.1233, 0.1928, 0.6262], ["B", "8f", 0.1562, 0.0789, 0.9118], ["B", "8f", 0.1717, 0.0113, 0.6561], ["O", "8f", 0.0294, 0.0018, 0.3799], ["O", "8f", 0.0774, 0.1752, 0.9119], ["O", "8f", 0.1521, 0.4333, 0.0615], ["O", "8f", 0.1999, 0.2833, 0.6277], ["O", "8f", 0.2105, 0.432, 0.8166], ["O", "8f", 0.2431, 0.1094, 0.6631]], "relaxed_in": "r²SCAN", "before_relaxation": {"source": "a measured one from the Crystallography Open Database", "space_group": "C2/c", "cell": {"a": 7.178, "b": 13.215, "c": 12.511, "beta": 106.16}, "sites": [["K", "8f", 0.0753, 0.2421, 0.1313], ["Cd", "8f", 0.0511, 0.4264, 0.6222], ["B", "8f", 0.122, 0.1941, 0.6259], ["B", "8f", 0.1549, 0.0784, 0.9116], ["B", "8f", 0.1727, 0.0121, 0.6572], ["O", "8f", 0.0274, 0.002, 0.379], ["O", "8f", 0.0778, 0.1754, 0.9124], ["O", "8f", 0.1536, 0.435, 0.0603], ["O", "8f", 0.1977, 0.2844, 0.626], ["O", "8f", 0.2085, 0.4331, 0.8151], ["O", "8f", 0.2426, 0.1111, 0.664]]}}, "values": {"formation_energy_eV_per_atom": -2.344, "energy_above_hull_meV_per_atom": 15, "cohesive_energy_eV_per_atom": 5.76, "band_gap_eV": 4.4, "gap_is_direct": false, "least_direct_gap_eV": 4.44, "density_g_per_cm3": 3.26, "volume_Å3_per_atom": 12.97, "magnetic_order": "none", "dimensions_of_bonding": 3, "is_polar": false, "nearest_neighbours_Å": {"B–O": 1.32, "Cd–O": 2.16, "K–O": 2.72}, "neighbours": {"K": "10 O at 2.72 to 3.31 Å", "Cd": "5 O at 2.16 to 2.36 Å [distorted CdO₅ trigonal bipyramid]", "B1, B2 and B3": "3 O at 1.32 to 1.41 Å", "O1": "2 B at 1.39 and 1.40 Å (122° apart) and 1 K at 3.28 Å", "O2 and O6": "2 B at 1.39 to 1.41 Å (122 to 123° apart) and 2 K at 2.88 to 3.21 Å", "O3 and O5": "1 B at 1.33 Å, 2 Cd at 2.21 to 2.36 Å and 1 K at 2.75 to 2.78 Å", "O4": "1 B at 1.32 Å, 1 Cd at 2.16 Å (B–O–Cd 127°) and 3 K (1 at 2.72, 1 at 2.99 and 1 at 3.31 Å)"}, "shortest_distances_of_other_pairs_Å": {"K–B": 3.19, "K–K": 3.44, "Cd–Cd": 3.47, "K–Cd": 3.89}, "lowest_mixture_of_other_formulas": [{"formula": "K2B4O7", "space_group": "P-1", "share_of_atoms": 0.591, "formation_energy_eV_per_atom": -2.569, "structure_is_from": "the Materials Project"}, {"formula": "Cd2B2O5", "space_group": "P-1", "share_of_atoms": 0.409, "formation_energy_eV_per_atom": -2.055, "structure_is_from": "the Materials Project"}], "energy_above_that_mixture_meV_per_atom": 15}, "measured": ["Measured at 298 K: a = 7.178 Å, b = 13.215 Å, c = 12.511 Å and β = 106.16° (Jin et al., Acta Crystallographica C, 2009; COD 2017181). The relaxed volume is 0.1% larger. In the measured cell, the relaxed fractional coordinates put every atom within 0.04 Å of its measured place.", "Measured: volume 12.95 Å³/atom (298 K, diffraction)."], "notes_on_the_results": {"notes": ["Through its 5 O, Cd shares edges with 2 Cd, and corners with 5 B. Through its 3 O, B1 shares corners with 1 Cd and 2 B (B–O–B 122 to 123°). Through their 3 O, B2 and B3 each share corners with 2 Cd and 2 B (B–O–B 122 to 123°). That count leaves out K.", "The relaxed crystal is itself among the listed phases, one from the Materials Project, and the Materials Project or the COD lists a sample in its space group.", "No moments survive from a start with parallel spins.", "The band gap is indirect, from a point near k = (0.31, 0, 0.28) to Γ. The least direct gap lies at Γ. Here k is in the reciprocal axes of the conventional cell."]}, "run_times": {"relaxation_and_ground_state": ["The learned potential PET-MAD, first guess at the structure, which DFT may not use (44 atoms): 15 s on 4 vCPUs (AMD EPYC).", "r²SCAN single point, 2 runs (44 atoms): 17 s (75 k-points) and 19 s (24 k-points, spin-polarised) on 16 vCPUs (AMD EPYC).", "r²SCAN relaxation (44 atoms, 24 k-points, 6 steps): 25 s on 16 vCPUs (AMD EPYC).", "r²SCAN single point with band energies, 2 runs (44 atoms, 24 k-points): 11 s (bands at 15 k-points) and 19 s (bands at 35 k-points) on 16 vCPUs (AMD EPYC).", "Together these used 25 vCPU-minutes."]}}